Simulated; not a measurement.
{"formula": "NpMn2", "space_group": "Fd-3m", "property": "optical response and colour of a metal", "method": {"name": "r²SCAN", "program": "dft", "known_error": "In our tests on 21 metals, its reflectance near 633 nm missed the measured one by 4 percentage points in the median, but by 19 to 28 in copper, TiN and AuAl₂, and in an earlier test by 38 in VN."}, "notes": ["The spectrum is that of independent particles, without local fields or spin–orbit coupling. The free electrons' damping isn't calculated, but taken as 0.1 eV. The transitions between bands are smeared by 0.1 eV, and their lifetimes, which would smooth peaks and dips, are left out.", "A reflectance is a flat surface's at normal incidence, and the colour is that of its mirror reflection in daylight. They and ε are means over polarisations. The film is free-standing and has that mean ε, and the sunlight is AM1.5G. The sphere is far smaller than the wavelength, and a value for a range is a mean over photon energy. The dip is the lowest clear local minimum from 390 to 750 nm, and its place is only rough.", "These are the figures of the magnetic order that is given, and can change much with that order. The plasma energy and colour can be far off if the moments are false. Correlation, which makes the electrons of a narrow f band heavier, is left out, so the real plasma energies are probably lower. r²SCAN misplaces the f levels of Np, so the transitions from or to them are unreliable.", "The lowest plasmon is taken as the first energy at which ε₁ rises through zero with an ε₂ under 2, or under 5 if that zero is sharp. The strongest peak of energy loss can lie far higher. Over 8 eV ε₁ often grazes zero, so the plasmon can be many eV wide, and another zero could have counted. Its energy hasn't been tested against measurement.", "The remaining notes are on the crystal's structure and ground state.", "A partly filled 5f shell has several states in r²SCAN, and a calculation can end in one that is up to 0.1 eV per atom above the lowest, with another gap and another ranking of the magnetic orders. In our tests, r²SCAN's volumes for metals with moments on uranium, plutonium or americium ran from 6% too small to 15% too large.", "The ground state's moments on neptunium are the spins alone, without the orbital moments that spin–orbit coupling brings. The real moments on neptunium, and their order, may be quite different, and in many such metals they vanish.", "DFT can miss strong correlation in the 5f bands of neptunium, so the real states at the Fermi level may be quite different.", "r²SCAN can give a metal moments that are too large, or that the real one lacks, and can choose the wrong order.", "r²SCAN's large moments on Mn made several metals' volumes over 5% too large in our tests."], "caution": "The crystal's structure or ground state is in some doubt; see the notes after the results.", "structure": {"origin_choice": 2, "cell": {"a": 7.452}, "sites": [["Np", "8a", 0.125, 0.125, 0.125], ["Mn", "16d", 0.5, 0.5, 0.5]], "relaxed_in": "r²SCAN", "starting_structure": "a calculated one from the Materials Project"}, "values": {"unscreened_plasma_energy_of_free_electrons_eV": 2.87, "lowest_plasmon_eV": 10.18, "interband_onset_eV": null, "reflectance_percent": {"450 nm": 53, "550 nm": 62, "633 nm": 72, "650 nm": 71}, "permittivity_at_633_nm": {"ε1": -18, "ε2": 33}, "dip_in_reflectance": {"wavelength_nm": 420, "reflectance_percent": 51}, "interband_ε2": {"0.5 eV": 56, "0.75 eV": 51, "1 eV": 46, "1.25 eV": 56, "1.5 eV": 52, "2 eV": 29, "3 eV": 17, "5 eV": 8.3}, "plasmonic_quality_−ε1/ε2_at_633_nm": 0.54, "colour_CIELAB": {"L*": 84, "a*": 5, "b*": 9, "C*": 10}, "sunlight_absorbed_by_an_opaque_piece_percent": 36, "daylight_through_a_10_nm_film_percent": 20, "absorption_of_a_small_sphere_in_water_um2_per_um3": {"400 to 700 nm": 13, "700 to 1350 nm": 2.6}, "mean_interband_ε2_from_800_to_2500_nm": 51}, "ground_state": {"method": "r²SCAN", "program": "dft", "energy_above_hull_meV_per_atom": 41, "magnetic_order": "ferrimagnetic", "kind_of_order_is_decided_in_this_method": false}, "notes_on_the_results": {"notes": ["The mean ε₁ first rises through zero at 0.35 eV, but with an ε₂ of 79 that is too damped to count as a plasmon. The lowest zero that is sharp, or has little loss, is the plasmon at 10.18 eV.", "Up to 8 eV, the mean ε₂ of the transitions between bands has a local peak of 58 at 1.3 eV. It is already over 1 at 0.3 eV, the lowest energy that is looked at, so no onset is given. A clear window, in which it stays under 1 just above the plasmon, is looked for only where the plasmon lies under 5 eV.", "The absorption of a small sphere of it in water has no strong, clear peak between 0.5 and 5 eV, but rises to 61 μm² per μm³ by 5 eV. The sphere's plasmon needs ε₁ near −3.5 and a small ε₂.", "The remaining notes are on the crystal's structure and ground state.", "The magnetic order is undecided, since the lowest states are too close to rank with confidence."]}, "run_times": {"this_property": ["r²SCAN single point with independent-particle optics (6 atoms, 1,024 k-points, 76 empty bands, k·p interpolation between the k-points, spin-polarised): 5.0 min on 4 vCPUs (AMD EPYC)."]}}